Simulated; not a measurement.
{"formula": "Cu2ZnF6", "space_group": "Pnnm", "property": "electric field gradients and quadrupole couplings", "method": {"name": "r²SCAN+U (U = 3 eV on Cu)", "program": "dft", "known_error": "In our tests on 74 crystals, none a known magnet or with a U, 83 quadrupole couplings lay typically 10% from the measured ones, but small ones can be far off, and in four salts with nearly degenerate d orbitals Fe's Mössbauer splittings were mostly 1.6 to 3 times too large."}, "notes": ["The gradients are for atoms at rest. Vzz is the tensor's principal value of largest size. A coupling is the size of eQVzz/h, for the isotope's tabulated quadrupole moment Q (Stone, IAEA, INDC(NDS)-0833, 2021). A site's number counts its element's sites in the structure's order.", "The gradients are those of the magnetic state, whose order, uneven filling of the orbitals or slight distortion can give a site a gradient or an asymmetry that the structure's symmetry forbids. Where it makes a site's atoms differ, the largest is given. An NQR line leaves out the hyperfine field of that order, which would split it.", "The remaining notes are on the crystal's structure and ground state.", "In our tests on five chlorides and bromides, the gap in r²SCAN with a U was up to 1.5 eV too narrow. We have tested no fluoride, whose gap may be several eV too narrow.", "r²SCAN+U can choose the wrong magnetic order, or give one to a crystal that really has none."], "caution": "Some of these results are doubtful; see the notes after them.", "values": {"sites": {"Cu": {"Vzz_1e21_V_per_m2": -24.1, "asymmetry": 0.03, "Vzz_axis": "at 87° to its shortest bond (to F)", "isotope": "63Cu", "quadrupole_coupling_size_MHz": 128, "highest_NQR_line_MHz": 64.0}, "Zn": {"Vzz_1e21_V_per_m2": 4.25, "asymmetry": 0.02, "isotope": "67Zn", "quadrupole_coupling_size_MHz": 12.5, "highest_NQR_line_MHz": 3.76}, "F1": {"Vzz_1e21_V_per_m2": -5.99, "asymmetry": 0.52}, "F2": {"Vzz_1e21_V_per_m2": 9.79, "asymmetry": 0.83}}}, "structure": {"cell": {"a": 4.547, "b": 5.611, "c": 8.415}, "sites": [["Cu", "4e", 0, 0, 0.1792], ["Zn", "2c", 0, 0.5, 0], ["F", "4g", 0.1943, 0.1614, 0], ["F", "8h", 0.2471, 0.1463, 0.3321]], "relaxed_in": "r²SCAN+U (U = 3 eV on Cu)", "starting_structure": "a calculated one from the Alexandria database"}, "ground_state": {"method": "r²SCAN+U", "program": "dft", "energy_above_hull_meV_per_atom": 40, "magnetic_order": "antiferromagnetic"}, "notes_on_the_results": {"notes": ["Among the atoms of Cu, Vzz lies along 2 different directions.", "By Löwdin's projections, Cu's d orbitals hold 9.15 electrons, and dxy + dx²−y² − (dxz + dyz)/2 − dz² is −0.78, with z along the axis of Vzz. These counts move charge from anions to cations, so they compare only between sites with like neighbours, and to about 0.03 electron. A positive imbalance makes Vzz more positive, but uneven p orbitals, which aren't counted, often outweigh it.", "Where the asymmetry is near 1, Vzz's sign and axis say little.", "The remaining notes are on the crystal's structure and ground state.", "The electrons with a U may settle in several states, and this is the lowest that a search found in this cell."]}, "run_times": {"this_property": ["r²SCAN+U single point with electric field gradients (18 atoms, 180 k-points, spin-polarised): 40 s on 16 vCPUs (AMD EPYC).", "r²SCAN+U single point (18 atoms, 180 k-points, spin-polarised): 46 s on 16 vCPUs (AMD EPYC).", "Together these used 23 vCPU-minutes."]}}